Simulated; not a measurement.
{"material": "amorphous Hf₀.₅Zr₀.₅O₁.₄₅N₀.₃₆ on Si", "family": "amorphous insulators on silicon, germanium and other cubic channels", "design": {"channel": "Si", "host": "Zr", "guest": "Hf", "share": 0.5, "nitrogen": 0.2}, "what": "one periodic stack of amorphous Hf₀.₅Zr₀.₅O₁.₄₅N₀.₃₆ and Si(001), with two interfaces", "formula": "Hf20Zr20N18O69Si88", "method": "A stack is periodic, with two abrupt interfaces on Si(001), and has no native oxide, interlayer, hydrogen or fixed charge. The insulator has just enough extra anions to take the electrons of the faces' cut bonds. The insulator was melted and quenched between the faces by the learned potential PET-MAD, with every mass set to 25 u, under restraints that keep the channel whole, its back bonds free of anions, the anions apart and the film unpolarised. Then r²SCAN relaxed it for up to about eight steps at one k-point, with the channel's inner planes held, and lined up the two sides by the potentials at their atoms. The insulator's edges are medians over 6 cells of the glass alone, which PET-MAD quenched and r²SCAN relaxed. They are from PBE0 with 1/ε∞ of exact exchange, in one snapshot of PET-MAD's zero-point and 300 K vibrations. The channel's edges are HSE06's at r²SCAN's lattice, with the valence edge raised as spin–orbit coupling raises r²SCAN's. The code is our DFT code, but for the channel's lattice and spin–orbit shift and the glass's ε∞, which are VASP's.", "check_against_measurements": {"summary": "This method failed its check, against internal photoemission from one group on 12 channels and photoemission from seven groups on silicon. Between channels, a change in the insulator's conduction edge over the channel's valence edge was 0.68 eV off (root mean square), where 0.5 was allowed and predicting no change gives 0.70. A change of insulator was 0.69 eV off for electrons, against 0.64, and 0.87 for holes, against 0.92. Without silica, both were about twice as far off as predicting no change. Against internal photoemission, the conduction edges of insulators other than silica lay 0.5 eV too low on silicon, on average, and 0.5 eV too high on germanium. Barriers for holes were 0.7 eV too high on average, and Al₂O₃'s and HfO₂'s on silicon 0.9 to 2.3 eV too high. Nine of the alloy channels weren't compared, SiGe among them. The channel's gap, which the barrier for electrons subtracts, is unchecked, as are the density, the permittivity and the bonds.", "properties": {}}, "caveats": ["The potential feels no long-range field, and it sets where the ions near the interface end up, and so the interface's dipole. Melting eight pairs again in r²SCAN moved their mean barriers by up to 0.7 eV, and the standard errors leave that out.", "A stack has a gap if r²SCAN gives it over 0.3 eV at its one k-point. The others are averaged in, and the mean is unsound if they are the majority.", "By our own rule, a cell is partly crystallised if its cations' strongest Bragg peak is over half a perfect crystal's. Glassy ones have 0.15 to 0.4 of it, and some lie between.", "The hybrid's gaps of these glasses can miss those of real films by about 2 eV either way. Silica's is 9.9 eV against a measured 8.9 (Afanas'ev and Stesmans, 2000)."], "against_photoemission": "This very pair wasn't compared. In the check's Al₂Hf₂O₇ on Si, the insulator's conduction edge over the channel's valence edge is 0.76 eV below one group's measured value, and the barrier for holes is 1.77 eV above one group's measured value. In the check's HfO₂ on Si, the insulator's conduction edge over the channel's valence edge is 0.65 eV below the median of 3 series of measurements (whose values span 0.1 eV), and the barrier for holes is 1.12 eV above the median of 6 series of measurements (whose values span 0.6 eV). In the check's Hf₀.₇Si₀.₃O₂ on Si, the insulator's conduction edge over the channel's valence edge is 0.37 eV below the median of 2 series of measurements (whose values span 0.5 eV), and the barrier for holes is 1.20 eV above the median of 2 series of measurements (whose values span 0.6 eV). In the check's Hf₀.₉Si₀.₁O₂ on Si, the insulator's conduction edge over the channel's valence edge is 0.25 eV below one group's measured value, and the barrier for holes is 0.63 eV above one group's measured value. In the check's ZrO₂ on Si, the insulator's conduction edge over the channel's valence edge is 0.57 eV below the median of 3 series of measurements (whose values span 1.0 eV), and the barrier for holes is 0.30 eV above the median of 3 series of measurements (whose values span 0.6 eV). Nitrogen moves the valence edge, and this design may miss by another amount.", "this_stack": {"electron_barrier_ev": 1.097, "hole_barrier_ev": 2.1, "r2scan_gap_at_one_k_point_ev": 1.073}, "mean_of_all_stacks": {"electron_barrier_ev": 1.124, "hole_barrier_ev": 2.072, "percent_with_a_gap": 80.0}, "partly_crystallised": false, "strongest_bragg_peak_of_the_cations": 0.47, "mean_atom_of_the_channel_faces": {"bonds_to_insulator_anions": 2.0, "bonds_to_insulator_cations": 0.062, "bonds_along_the_face": 0.0, "share_with_under_four_bonds": 0.0}, "largest_force_left_ev_angstrom": 0.091, "quench_ps": 13.8, "structure_from_learned_potential": {"lattice_angstrom": [[10.88, 0.0, 0.0], [0.0, 10.88, 0.0], [0.0, 0.0, 29.614]], "sites_fractional": [["Si", 0.0199, 0.028, 0.4614], ["Si", 0.2181, 0.2446, 0.4604], ["Si", 0.9926, 0.4905, 0.4542], ["Si", 0.2789, 0.7707, 0.4653], ["Si", 0.4855, 0.9666, 0.4657], ["Si", 0.782, 0.2834, 0.4552], ["Si", 0.5372, 0.5204, 0.4614], ["Si", 0.7451, 0.7297, 0.4602], ["Si", 0.1248, 0.3759, 0.4091], ["Si", 0.377, 0.125, 0.4218], ["Si", 0.1317, 0.8777, 0.4187], ["Si", 0.3797, 0.624, 0.4185], ["Si", 0.6299, 0.3791, 0.4113], ["Si", 0.8766, 0.1256, 0.4139], ["Si", 0.6261, 0.8715, 0.4159], ["Si", 0.8804, 0.6291, 0.4106], ["Si", 0.999, 0.2484, 0.3659], ["Si", 0.2541, 0.0039, 0.3706], ["Si", 0.0066, 0.7575, 0.3686], ["Si", 0.2558, 0.5038, 0.3684], ["Si", 0.4976, 0.248, 0.3703], ["Si", 0.7484, 0.9991, 0.3692], ["Si", 0.5007, 0.7482, 0.3688], ["Si", 0.753, 0.5041, 0.3657], ["Si", 0.125, 0.125, 0.3215], ["Si", 0.375, 0.375, 0.3215], ["Si", 0.125, 0.625, 0.3215], ["Si", 0.375, 0.875, 0.3215], ["Si", 0.625, 0.125, 0.3215], ["Si", 0.875, 0.375, 0.3215], ["Si", 0.625, 0.625, 0.3215], ["Si", 0.875, 0.875, 0.3215], ["Si", 0.0, 0.0, 0.2755], ["Si", 0.25, 0.25, 0.2755], ["Si", 0.0, 0.5, 0.2755], ["Si", 0.25, 0.75, 0.2755], ["Si", 0.5, 0.0, 0.2755], ["Si", 0.75, 0.25, 0.2755], ["Si", 0.5, 0.5, 0.2755], ["Si", 0.75, 0.75, 0.2755], ["Si", 0.125, 0.375, 0.2296], ["Si", 0.375, 0.125, 0.2296], ["Si", 0.125, 0.875, 0.2296], ["Si", 0.375, 0.625, 0.2296], ["Si", 0.625, 0.375, 0.2296], ["Si", 0.875, 0.125, 0.2296], ["Si", 0.625, 0.875, 0.2296], ["Si", 0.875, 0.625, 0.2296], ["Si", 0.0, 0.25, 0.1837], ["Si", 0.25, 0.0, 0.1837], ["Si", 0.0, 0.75, 0.1837], ["Si", 0.25, 0.5, 0.1837], ["Si", 0.5, 0.25, 0.1837], ["Si", 0.75, 0.0, 0.1837], ["Si", 0.5, 0.75, 0.1837], ["Si", 0.75, 0.5, 0.1837], ["Si", 0.125, 0.125, 0.1378], ["Si", 0.375, 0.375, 0.1378], ["Si", 0.125, 0.625, 0.1378], ["Si", 0.375, 0.875, 0.1378], ["Si", 0.625, 0.125, 0.1378], ["Si", 0.875, 0.375, 0.1378], ["Si", 0.625, 0.625, 0.1378], ["Si", 0.875, 0.875, 0.1378], ["Si", 0.9933, 0.0029, 0.0929], ["Si", 0.247, 0.2521, 0.092], ["Si", 0.0017, 0.4968, 0.0894], ["Si", 0.2494, 0.7473, 0.0897], ["Si", 0.4987, 0.0005, 0.0894], ["Si", 0.7457, 0.2525, 0.0909], ["Si", 0.4917, 0.5067, 0.0916], ["Si", 0.7449, 0.7532, 0.0917], ["Si", 0.1277, 0.3707, 0.0419], ["Si", 0.3679, 0.1275, 0.0452], ["Si", 0.1097, 0.8687, 0.0484], ["Si", 0.3654, 0.6186, 0.0399], ["Si", 0.6102, 0.3749, 0.0476], ["Si", 0.8679, 0.1242, 0.0453], ["Si", 0.6237, 0.8754, 0.0419], ["Si", 0.8602, 0.6169, 0.0472], ["Si", 0.0094, 0.2284, 0.9997], ["Si", 0.2114, 0.0209, 0.0063], ["Si", 0.9655, 0.7522, 0.0023], ["Si", 0.2704, 0.4624, 0.9897], ["Si", 0.477, 0.2671, 0.9989], ["Si", 0.7726, 0.98, 0.9959], ["Si", 0.5081, 0.7362, 0.9973], ["Si", 0.7124, 0.5156, 0.0019], ["Zr", 0.8326, 0.8962, 0.5617], ["O", 0.7945, 0.4771, 0.5678], ["Zr", 0.8514, 0.3569, 0.9016], ["O", 0.6078, 0.4031, 0.6158], ["O", 0.7667, 0.2702, 0.6658], ["O", 0.8951, 0.6644, 0.7608], ["O", 0.9444, 0.1481, 0.7193], ["O", 0.2159, 0.5223, 0.8458], ["O", 0.0235, 0.8684, 0.7691], ["O", 0.9141, 0.3698, 0.78], ["O", 0.4156, 0.4713, 0.7865], ["O", 0.13, 0.2303, 0.5897], ["Hf", 0.0916, 0.8615, 0.9318], ["O", 0.2479, 0.4669, 0.6803], ["O", 0.2189, 0.2066, 0.6756], ["Zr", 0.588, 0.1438, 0.9016], ["Zr", 0.0821, 0.0647, 0.5638], ["Hf", 0.8258, 0.0234, 0.8804], ["O", 0.6818, 0.8099, 0.7103], ["Hf", 0.3563, 0.8912, 0.904], ["N", 0.3783, 0.8723, 0.491], ["O", 0.5071, 0.7175, 0.6638], ["O", 0.4953, 0.9784, 0.7822], ["O", 0.4424, 0.2273, 0.7881], ["O", 0.1524, 0.9798, 0.6907], ["Hf", 0.5496, 0.0534, 0.5693], ["O", 0.9537, 0.6593, 0.8559], ["Hf", 0.6101, 0.6343, 0.7206], ["O", 0.4259, 0.7831, 0.8553], ["O", 0.5646, 0.188, 0.9654], ["O", 0.8111, 0.7572, 0.5095], ["N", 0.9286, 0.763, 0.592], ["Zr", 0.3343, 0.128, 0.8322], ["Hf", 0.1359, 0.381, 0.6349], ["O", 0.9909, 0.9466, 0.8875], ["O", 0.2943, 0.4105, 0.5919], ["Zr", 0.0992, 0.7024, 0.7481], ["N", 0.0468, 0.1719, 0.8061], ["O", 0.3067, 0.673, 0.5954], ["N", 0.6812, 0.9288, 0.6004], ["Hf", 0.3476, 0.6259, 0.6615], ["O", 0.7455, 0.4641, 0.9508], ["O", 0.5798, 0.0052, 0.5068], ["N", 0.3854, 0.364, 0.9685], ["Hf", 0.0992, 0.3667, 0.8122], ["N", 0.0197, 0.6994, 0.9524], ["N", 0.2092, 0.4976, 0.9388], ["Zr", 0.913, 0.4957, 0.7298], ["N", 0.0704, 0.5188, 0.5915], ["O", 0.2488, 0.941, 0.9604], ["N", 0.9351, 0.0285, 0.6058], ["Hf", 0.0935, 0.5938, 0.8968], ["O", 0.9415, 0.2835, 0.9558], ["Hf", 0.3626, 0.6272, 0.8213], ["O", 0.8868, 0.3869, 0.4663], ["O", 0.2495, 0.333, 0.5051], ["Zr", 0.3588, 0.3767, 0.7304], ["O", 0.1144, 0.1403, 0.4809], ["Zr", 0.632, 0.3506, 0.5477], ["Zr", 0.3066, 0.8424, 0.5619], ["Hf", 0.8362, 0.8781, 0.752], ["O", 0.2003, 0.7566, 0.8959], ["O", 0.9736, 0.4098, 0.6705], ["O", 0.4895, 0.2287, 0.5377], ["O", 0.6612, 0.5392, 0.7789], ["Zr", 0.8606, 0.1793, 0.7834], ["O", 0.2031, 0.3036, 0.7578], ["Zr", 0.9261, 0.6027, 0.5527], ["O", 0.2813, 0.0673, 0.5501], ["O", 0.0049, 0.4192, 0.8719], ["N", 0.7228, 0.4711, 0.8621], ["O", 0.8828, 0.876, 0.9864], ["Hf", 0.5812, 0.8913, 0.6584], ["O", 0.1069, 0.1158, 0.9847], ["Hf", 0.5759, 0.8517, 0.8253], ["O", 0.4802, 0.7326, 0.773], ["Zr", 0.5793, 0.3944, 0.8176], ["O", 0.5179, 0.4635, 0.5119], ["O", 0.612, 0.6252, 0.9799], ["O", 0.672, 0.7159, 0.8723], ["O", 0.0353, 0.7033, 0.6852], ["O", 0.5073, 0.292, 0.8742], ["O", 0.6779, 0.2603, 0.7807], ["Hf", 0.5729, 0.1275, 0.7484], ["O", 0.2467, 0.2827, 0.8554], ["Hf", 0.0792, 0.9873, 0.8209], ["O", 0.2393, 0.7514, 0.7924], ["O", 0.9693, 0.9851, 0.5124], ["Hf", 0.3363, 0.4052, 0.8978], ["N", 0.4404, 0.0445, 0.8825], ["O", 0.7319, 0.2519, 0.5051], ["O", 0.4624, 0.7962, 0.9503], ["Hf", 0.321, 0.2456, 0.5609], ["O", 0.7291, 0.7915, 0.7972], ["N", 0.7573, 0.5426, 0.6895], ["Zr", 0.2876, 0.0346, 0.6472], ["O", 0.0907, 0.5215, 0.7631], ["O", 0.8856, 0.9221, 0.6871], ["Hf", 0.6186, 0.5723, 0.9064], ["Hf", 0.1313, 0.1363, 0.7324], ["O", 0.4216, 0.1655, 0.6183], ["O", 0.2157, 0.9865, 0.8676], ["Zr", 0.3446, 0.8763, 0.7511], ["Zr", 0.0217, 0.8529, 0.6445], ["O", 0.4339, 0.9239, 0.6041], ["O", 0.6392, 0.6275, 0.4713], ["N", 0.0483, 0.5517, 0.5023], ["N", 0.7865, 0.2013, 0.8723], ["N", 0.6287, 0.0715, 0.6784], ["Zr", 0.793, 0.4367, 0.6378], ["O", 0.4089, 0.957, 0.692], ["O", 0.7436, 0.0248, 0.9443], ["N", 0.1705, 0.9213, 0.6022], ["O", 0.6697, 0.1813, 0.5898], ["N", 0.462, 0.5324, 0.8736], ["Zr", 0.2044, 0.5341, 0.5461], ["Zr", 0.7976, 0.6288, 0.8259], ["O", 0.2705, 0.7356, 0.7066], ["O", 0.2287, 0.7129, 0.5146], ["O", 0.4656, 0.5201, 0.7017], ["O", 0.7413, 0.0429, 0.7545], ["N", 0.2406, 0.0252, 0.7777], ["Zr", 0.8229, 0.0842, 0.6608], ["Hf", 0.5786, 0.2397, 0.6487], ["O", 0.4871, 0.262, 0.7067], ["O", 0.6592, 0.9813, 0.8614], ["O", 0.8819, 0.9978, 0.8141]]}, "structure_after_r2scan": {"lattice_angstrom": [[10.88, 0.0, 0.0], [0.0, 10.88, 0.0], [0.0, 0.0, 29.614]], "sites_fractional": [["Si", 0.0225, 0.0284, 0.4628], ["Si", 0.2194, 0.2453, 0.4585], ["Si", 0.9936, 0.4894, 0.4508], ["Si", 0.2832, 0.7719, 0.4649], ["Si", 0.4853, 0.9686, 0.4637], ["Si", 0.7835, 0.2846, 0.4533], ["Si", 0.5393, 0.5223, 0.4604], ["Si", 0.7469, 0.7299, 0.4593], ["Si", 0.1273, 0.3754, 0.4071], ["Si", 0.378, 0.1264, 0.4213], ["Si", 0.1321, 0.877, 0.4197], ["Si", 0.3813, 0.6245, 0.4181], ["Si", 0.63, 0.3799, 0.4107], ["Si", 0.8771, 0.1227, 0.4145], ["Si", 0.627, 0.8715, 0.4154], ["Si", 0.8802, 0.6302, 0.4095], ["Si", 0.9984, 0.2466, 0.3657], ["Si", 0.2535, 0.0039, 0.3705], ["Si", 0.0075, 0.7585, 0.3682], ["Si", 0.2575, 0.5051, 0.3675], ["Si", 0.4982, 0.2487, 0.3696], ["Si", 0.749, 0.9989, 0.3686], ["Si", 0.5021, 0.7484, 0.3682], ["Si", 0.753, 0.5045, 0.3651], ["Si", 0.125, 0.125, 0.3215], ["Si", 0.375, 0.375, 0.3215], ["Si", 0.125, 0.625, 0.3215], ["Si", 0.375, 0.875, 0.3215], ["Si", 0.625, 0.125, 0.3215], ["Si", 0.875, 0.375, 0.3215], ["Si", 0.625, 0.625, 0.3215], ["Si", 0.875, 0.875, 0.3215], ["Si", 0.0, 0.0, 0.2755], ["Si", 0.25, 0.25, 0.2755], ["Si", 0.0, 0.5, 0.2755], ["Si", 0.25, 0.75, 0.2755], ["Si", 0.5, 0.0, 0.2755], ["Si", 0.75, 0.25, 0.2755], ["Si", 0.5, 0.5, 0.2755], ["Si", 0.75, 0.75, 0.2755], ["Si", 0.125, 0.375, 0.2296], ["Si", 0.375, 0.125, 0.2296], ["Si", 0.125, 0.875, 0.2296], ["Si", 0.375, 0.625, 0.2296], ["Si", 0.625, 0.375, 0.2296], ["Si", 0.875, 0.125, 0.2296], ["Si", 0.625, 0.875, 0.2296], ["Si", 0.875, 0.625, 0.2296], ["Si", 0.0, 0.25, 0.1837], ["Si", 0.25, 0.0, 0.1837], ["Si", 0.0, 0.75, 0.1837], ["Si", 0.25, 0.5, 0.1837], ["Si", 0.5, 0.25, 0.1837], ["Si", 0.75, 0.0, 0.1837], ["Si", 0.5, 0.75, 0.1837], ["Si", 0.75, 0.5, 0.1837], ["Si", 0.125, 0.125, 0.1378], ["Si", 0.375, 0.375, 0.1378], ["Si", 0.125, 0.625, 0.1378], ["Si", 0.375, 0.875, 0.1378], ["Si", 0.625, 0.125, 0.1378], ["Si", 0.875, 0.375, 0.1378], ["Si", 0.625, 0.625, 0.1378], ["Si", 0.875, 0.875, 0.1378], ["Si", 0.9957, 0.0013, 0.093], ["Si", 0.2475, 0.2527, 0.0923], ["Si", 0.0033, 0.4955, 0.0901], ["Si", 0.2511, 0.7465, 0.0901], ["Si", 0.5011, 1.0, 0.0898], ["Si", 0.7472, 0.2515, 0.0912], ["Si", 0.4941, 0.5045, 0.0914], ["Si", 0.7452, 0.7539, 0.0921], ["Si", 0.1313, 0.3736, 0.0417], ["Si", 0.3714, 0.1289, 0.0463], ["Si", 0.1131, 0.8674, 0.0481], ["Si", 0.3681, 0.6194, 0.0403], ["Si", 0.6122, 0.3714, 0.0466], ["Si", 0.8722, 0.1252, 0.046], ["Si", 0.6282, 0.8781, 0.0413], ["Si", 0.8615, 0.6158, 0.0488], ["Si", 0.0153, 0.2285, 0.0009], ["Si", 0.2177, 0.0223, 0.0075], ["Si", 0.9669, 0.748, 0.0032], ["Si", 0.2748, 0.4662, 0.9896], ["Si", 0.4769, 0.2654, 0.9976], ["Si", 0.7822, 0.9813, 0.9964], ["Si", 0.511, 0.7375, 0.9985], ["Si", 0.7141, 0.517, 0.0031], ["Zr", 0.8356, 0.8946, 0.5625], ["O", 0.8023, 0.4783, 0.5665], ["Zr", 0.8628, 0.3689, 0.9038], ["O", 0.6167, 0.4004, 0.6144], ["O", 0.7859, 0.2656, 0.6589], ["O", 0.9008, 0.6794, 0.7618], ["O", 0.9714, 0.163, 0.7185], ["O", 0.2313, 0.5286, 0.8476], ["O", 0.0362, 0.876, 0.7732], ["O", 0.9297, 0.3813, 0.7763], ["O", 0.432, 0.4638, 0.7871], ["O", 0.1437, 0.221, 0.6016], ["Hf", 0.0915, 0.8704, 0.9389], ["O", 0.2578, 0.4688, 0.6773], ["O", 0.2828, 0.2037, 0.6881], ["Zr", 0.6004, 0.1401, 0.9002], ["Zr", 0.0855, 0.0613, 0.57], ["Hf", 0.8476, 0.043, 0.8821], ["O", 0.6929, 0.812, 0.7103], ["Hf", 0.3594, 0.8901, 0.9036], ["N", 0.3814, 0.8738, 0.4901], ["O", 0.5184, 0.7169, 0.664], ["O", 0.5201, 0.9786, 0.7806], ["O", 0.4399, 0.2162, 0.7781], ["O", 0.1614, 0.9965, 0.6898], ["Hf", 0.5521, 0.0492, 0.5661], ["O", 0.9601, 0.6681, 0.8559], ["Hf", 0.6194, 0.6382, 0.7212], ["O", 0.4315, 0.7763, 0.8575], ["O", 0.5567, 0.1818, 0.9629], ["O", 0.8181, 0.7588, 0.5077], ["N", 0.9261, 0.7565, 0.5933], ["Zr", 0.3555, 0.1352, 0.8335], ["Hf", 0.1418, 0.3974, 0.6317], ["O", 0.0112, 0.9624, 0.8907], ["O", 0.2948, 0.4114, 0.5875], ["Zr", 0.1126, 0.7129, 0.751], ["N", 0.0616, 0.1807, 0.8064], ["O", 0.3172, 0.6784, 0.5982], ["N", 0.6757, 0.9191, 0.595], ["Hf", 0.3547, 0.6313, 0.6638], ["O", 0.7527, 0.4695, 0.9523], ["O", 0.5823, 0.012, 0.5029], ["N", 0.3873, 0.366, 0.9684], ["Hf", 0.1113, 0.3783, 0.8121], ["N", 0.023, 0.6994, 0.9532], ["N", 0.2176, 0.5067, 0.9386], ["Zr", 0.9309, 0.5161, 0.7256], ["N", 0.0772, 0.5239, 0.5869], ["O", 0.2588, 0.9468, 0.9611], ["N", 0.9367, 0.0173, 0.6101], ["Hf", 0.1016, 0.605, 0.8969], ["O", 0.9517, 0.2858, 0.9565], ["Hf", 0.3803, 0.6234, 0.8195], ["O", 0.8893, 0.3864, 0.4643], ["O", 0.2472, 0.3307, 0.5045], ["Zr", 0.3764, 0.3661, 0.7279], ["O", 0.116, 0.1436, 0.4777], ["Zr", 0.6316, 0.3494, 0.5457], ["Zr", 0.3097, 0.8395, 0.5634], ["Hf", 0.8489, 0.8818, 0.7558], ["O", 0.197, 0.775, 0.8974], ["O", 0.9803, 0.4215, 0.6674], ["O", 0.4873, 0.2294, 0.5344], ["O", 0.6722, 0.5463, 0.7805], ["Zr", 0.8808, 0.1933, 0.7806], ["O", 0.2129, 0.32, 0.7584], ["Zr", 0.9306, 0.6023, 0.5497], ["O", 0.278, 0.0664, 0.5501], ["O", 0.0154, 0.429, 0.8725], ["N", 0.733, 0.4815, 0.8637], ["O", 0.8926, 0.8772, 0.9853], ["Hf", 0.5926, 0.8894, 0.6573], ["O", 0.1106, 0.114, 0.9853], ["Hf", 0.5811, 0.8658, 0.8325], ["O", 0.492, 0.7336, 0.7741], ["Zr", 0.5977, 0.4022, 0.8194], ["O", 0.5156, 0.464, 0.5105], ["O", 0.6143, 0.6255, 0.9816], ["O", 0.6769, 0.7242, 0.8743], ["O", 0.042, 0.6865, 0.6878], ["O", 0.5043, 0.2726, 0.8677], ["O", 0.6883, 0.2565, 0.7847], ["Hf", 0.5901, 0.1322, 0.7465], ["O", 0.2567, 0.2873, 0.8555], ["Hf", 0.095, 0.9982, 0.8232], ["O", 0.2562, 0.7522, 0.7935], ["O", 0.9781, 0.9882, 0.515], ["Hf", 0.3407, 0.4098, 0.8973], ["N", 0.4686, 0.0214, 0.8761], ["O", 0.7343, 0.2552, 0.5034], ["O", 0.4654, 0.7941, 0.9508], ["Hf", 0.3247, 0.2426, 0.5608], ["O", 0.7331, 0.8072, 0.8001], ["N", 0.7657, 0.5429, 0.6905], ["Zr", 0.3031, 0.037, 0.6495], ["O", 0.1032, 0.5373, 0.7674], ["O", 0.9077, 0.9135, 0.6915], ["Hf", 0.6263, 0.5797, 0.9076], ["Hf", 0.1585, 0.1434, 0.7351], ["O", 0.4327, 0.1659, 0.6163], ["O", 0.2357, 0.008, 0.8683], ["Zr", 0.3643, 0.8777, 0.7529], ["Zr", 0.0246, 0.8393, 0.6444], ["O", 0.4351, 0.9263, 0.6042], ["O", 0.6418, 0.6282, 0.4718], ["N", 0.0529, 0.5501, 0.4984], ["N", 0.7896, 0.2166, 0.8763], ["N", 0.6461, 0.0683, 0.6765], ["Zr", 0.7986, 0.4397, 0.6365], ["O", 0.4244, 0.9553, 0.6925], ["O", 0.7564, 0.0326, 0.9454], ["N", 0.1726, 0.9149, 0.6038], ["O", 0.6695, 0.1796, 0.5838], ["N", 0.4781, 0.5256, 0.8731], ["Zr", 0.2086, 0.5276, 0.539], ["Zr", 0.803, 0.6414, 0.826], ["O", 0.2765, 0.7466, 0.7073], ["O", 0.2368, 0.7095, 0.5142], ["O", 0.4702, 0.5255, 0.7043], ["O", 0.7725, 0.0579, 0.7465], ["N", 0.2563, 0.0254, 0.7797], ["Zr", 0.8456, 0.0845, 0.6701], ["Hf", 0.5958, 0.2321, 0.6454], ["O", 0.5326, 0.28, 0.7059], ["O", 0.6888, 0.9866, 0.8634], ["O", 0.8942, 0.0135, 0.8154]]}, "definitions": "The barrier for holes is the channel's valence edge less the insulator's, and that for electrons is the insulator's conduction edge less the channel's. By our own rule, the glass's valence edge passes over one filled level for every 20 anions, which in oxides usually puts it 0.2 to 0.7 eV under the highest, and with nitrogen can put it further. Its conduction edge passes over up to as many empty levels that are spread over fewer than ten atoms.", "run_times": ["r²SCAN and HSE06 on the channel's crystal in our DFT code (8 atoms): 26 s on 16 vCPUs (Intel Xeon).", "melt, quench and vibrations of the glass with PET-MAD, 6 runs (101 atoms): 2,020 to 2,096 s each on 4 vCPUs (AMD EPYC).", "r²SCAN relaxation of the glass in our DFT code, 6 runs (101 atoms): 279 to 682 s each on 16 vCPUs (AMD EPYC, Intel Xeon).", "levels of the glass in our DFT code, once with HSE06 and twice with dielectric-dependent PBE0, 6 runs (101 atoms): 320 to 596 s each on 16 vCPUs (AMD EPYC, Intel Xeon).", "melt and quench of the insulator on the channel with PET-MAD, 10 runs (215 atoms): 489 to 1,120 s each on 16 vCPUs (AMD EPYC, Intel Xeon).", "r²SCAN relaxation of the stack in our DFT code, 10 runs (215 atoms): 120 to 419 s each on 16 vCPUs (AMD EPYC)."]}